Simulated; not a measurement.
{"conductor": "MoP (WC type)", "space_group": "P-6m2 (187)", "shape": "a free-standing (10-10) film whose faces are the two unlike sides of one cut, with the upper ending in P", "atoms_in_the_bare_cut's_repeat": "Mo3P3", "cover_on_the_upper_face": "N", "nominal_thickness_nm_at_r²SCAN's_lattice": 0.84, "series": ["The (10-10) films of MoP (WC type) whose faces are the two unlike sides of one cut, with the upper ending in P, with N on the upper face", "Covers on the 0.84 nm (10-10) film of MoP (WC type) whose faces are the two unlike sides of one cut, with the upper ending in P"], "about": "The ballistic conductance counts the channels that are open along the current, with the atoms at rest. It's the most that this perfect periodic structure could pass, with ideal contacts, and isn't a resistivity: a real line conducts far less once it's longer than a mean free path, and roughness can scatter its surface's states most.", "method": "Plane-wave PAW DFT in VASP, in r²SCAN, PBEsol, RPBE and PBEsol+SOC, at 450 eV, with the datasets N, P and Mo_pv, about 13 Å of vacuum and no dipole correction. The structure is r²SCAN's, and in PBEsol and RPBE it's scaled evenly to that method's own bulk volume, without being relaxed again. PBEsol+SOC adds spin–orbit coupling to PBEsol's converged potential, without further self-consistency. The self-consistent run, which gives the work function, has a Gaussian smearing of 0.06 eV, and k-points that span 60 Å or more. In its fixed potential we took the bands and their slopes at 558 k-points in r²SCAN, on a mesh that is 2 times as fine near the Fermi level. Our own script then continued each level linearly across its cell of that mesh, found the chemical potential at 300 K, and averaged the number of open channels over the electrons' energies. The bulk's values are calculated likewise, along the same direction. The nominal thickness is that of a layer that holds the conductor's atoms at the bulk's mean volume for an atom. The adsorption energy is over the bare film and half of a molecule of N2, at 0 K and with no zero-point energy, so a negative one binds. 1 fΩ m² is 10⁻¹⁵ Ω m², and one quantum is 77.5 µS.", "structure_found_by": "It's a flat cut through the crystal. It keeps r²SCAN's bulk lattice along its plane, in the shortest repeat. PBEsol relaxed all its atoms, both as cut and from a shaken start with no symmetry. The shaken one ended no lower, to within 4 meV, so r²SCAN then relaxed the other. Longer repeats and other packings weren't searched, so it needn't be the lowest form, and a real film might reconstruct or break up. One N atom in each repeat was then set on the upper face at 6 places in turn, and the whole film was shaken and relaxed in PBEsol. Those ended up to 0.23 eV apart, and r²SCAN relaxed the lowest, in any symmetry that it nearly had and that cost it no energy. It did the same for the next that was over 0.02 eV higher, and this is the lower of the two. Other coverages, other orders and starts beneath the face weren't tried. The cover has one atom in each repeat of the bare film, or 9.7 per nm². It's perfectly ordered, so it changes the bands but scatters nothing. Its atoms lie 3.2 Å apart, in rows that are 3.2 Å apart and run at 0° to [0001] and 90° to [1-210]. r²SCAN's relaxation has 0.1 eV of smearing, and k-points that span 40 Å or more. With those it also tried a start with parallel moments and one with mixed signs. No moment of 0.1 μB stayed that lowers the cell by 3 meV, so the final runs start with no spin.", "tests": "Our sums gave free electrons' exact conductance within 1% in one, two and three dimensions, but they can miscount at a node or a small gap, usually upwards, unless the mesh there is very fine. Several metals' bulk conductances are within about 1% of those that a second code, our DFT code, gave by another method, and CoSi's and CuAl2's within 3%. A finer mesh moved most tested bulks' by at most about 1%. In seven films, of Cu, Ru, Mo, NiAl, MoP, CoSi and NbAs, a cutoff of 600 eV, 5 Å more vacuum, denser k-points or a finer mesh for the bands moved r²SCAN's conductance by at most 1.1%, its excess energy by 0.4% and its work function by 0.03 eV (0.7%). ", "lab_check": "The conductance hasn't been checked against measurements. The work functions missed our check, on 24 clean faces of ten elements, in films of 1.5 nm or more, against Derry, Kern and Worth's recommended values (as arXiv:1902.07811 quotes them). On average r²SCAN's were 0.28 eV (5.9%) off, PBEsol's 0.20 eV (4.2%) and RPBE's 0.41 eV (8.7%), mostly too low, where our mark was 5%. Their changes between faces were 38 to 43% off, against a mark of 35%, though about 89% had the right sign.", "results": {"r²SCAN": {"ballistic_conductance_along": {"[0001]": {"in_quanta_of_2e2_over_h_per_nm_of_width": 6.37, "per_area_of_the_cross_section_per_fOhm_m2": 0.587, "the_bulk's_per_fOhm_m2": 0.734, "over_the_bulk's": 0.799, "over_the_bare_film's": 0.784, "quanta_with_the_chemical_potential_shifted_by_eV": {"-0.2": 6.2, "-0.1": 6.09, "+0.1": 7.13, "+0.2": 7.79}, "conductivity_over_the_bulk's_if_all_states_had_one_lifetime": 0.857}, "[1-210]": {"in_quanta_of_2e2_over_h_per_nm_of_width": 5.23, "per_area_of_the_cross_section_per_fOhm_m2": 0.482, "the_bulk's_per_fOhm_m2": 0.6, "over_the_bulk's": 0.804, "over_the_bare_film's": 0.68, "quanta_with_the_chemical_potential_shifted_by_eV": {"-0.2": 6.26, "-0.1": 5.6, "+0.1": 5.46, "+0.2": 5.3}, "conductivity_over_the_bulk's_if_all_states_had_one_lifetime": 0.637}}, "density_of_states_at_the_chemical_potential_per_eV_and_atom_of_the_conductor": 0.375, "the_bulk's_density_of_states": 0.369, "mean_of_the_two_faces'_work_functions_eV": 4.64, "adsorption_energy_eV_per_atom": 0.99}, "PBEsol": {"lengths_scaled_by": 0.993, "ballistic_conductance_along": {"[0001]": {"in_quanta_of_2e2_over_h_per_nm_of_width": 6.79, "per_area_of_the_cross_section_per_fOhm_m2": 0.63, "the_bulk's_per_fOhm_m2": 0.758, "over_the_bulk's": 0.831, "over_the_bare_film's": 0.783, "quanta_with_the_chemical_potential_shifted_by_eV": {"-0.2": 7.03, "-0.1": 6.41, "+0.1": 7.37, "+0.2": 8.23}, "conductivity_over_the_bulk's_if_all_states_had_one_lifetime": 0.873}, "[1-210]": {"in_quanta_of_2e2_over_h_per_nm_of_width": 5.55, "per_area_of_the_cross_section_per_fOhm_m2": 0.515, "the_bulk's_per_fOhm_m2": 0.628, "over_the_bulk's": 0.82, "over_the_bare_film's": 0.698, "quanta_with_the_chemical_potential_shifted_by_eV": {"-0.2": 6.77, "-0.1": 5.69, "+0.1": 5.8, "+0.2": 5.78}, "conductivity_over_the_bulk's_if_all_states_had_one_lifetime": 0.662}}, "density_of_states_at_the_chemical_potential_per_eV_and_atom_of_the_conductor": 0.384, "the_bulk's_density_of_states": 0.384, "mean_of_the_two_faces'_work_functions_eV": 4.68, "adsorption_energy_eV_per_atom": 0.73}, "RPBE": {"lengths_scaled_by": 1.0061, "ballistic_conductance_along": {"[0001]": {"in_quanta_of_2e2_over_h_per_nm_of_width": 6.53, "per_area_of_the_cross_section_per_fOhm_m2": 0.598, "the_bulk's_per_fOhm_m2": 0.737, "over_the_bulk's": 0.811, "over_the_bare_film's": 0.791, "quanta_with_the_chemical_potential_shifted_by_eV": {"-0.2": 6.8, "-0.1": 6.26, "+0.1": 7.26, "+0.2": 7.98}, "conductivity_over_the_bulk's_if_all_states_had_one_lifetime": 0.901}, "[1-210]": {"in_quanta_of_2e2_over_h_per_nm_of_width": 5.28, "per_area_of_the_cross_section_per_fOhm_m2": 0.484, "the_bulk's_per_fOhm_m2": 0.604, "over_the_bulk's": 0.8, "over_the_bare_film's": 0.687, "quanta_with_the_chemical_potential_shifted_by_eV": {"-0.2": 6.43, "-0.1": 5.77, "+0.1": 5.6, "+0.2": 5.5}, "conductivity_over_the_bulk's_if_all_states_had_one_lifetime": 0.646}}, "density_of_states_at_the_chemical_potential_per_eV_and_atom_of_the_conductor": 0.406, "the_bulk's_density_of_states": 0.408, "mean_of_the_two_faces'_work_functions_eV": 4.49, "adsorption_energy_eV_per_atom": 1.27}, "PBEsol+SOC": {"lengths_scaled_by": 0.993, "ballistic_conductance_along": {"[0001]": {"in_quanta_of_2e2_over_h_per_nm_of_width": 6.73, "per_area_of_the_cross_section_per_fOhm_m2": 0.624, "the_bulk's_per_fOhm_m2": 0.757, "over_the_bulk's": 0.824, "over_the_bare_film's": 0.778, "quanta_with_the_chemical_potential_shifted_by_eV": {"-0.2": 7.01, "-0.1": 6.34, "+0.1": 7.34, "+0.2": 8.25}, "conductivity_over_the_bulk's_if_all_states_had_one_lifetime": 0.864}, "[1-210]": {"in_quanta_of_2e2_over_h_per_nm_of_width": 5.52, "per_area_of_the_cross_section_per_fOhm_m2": 0.512, "the_bulk's_per_fOhm_m2": 0.627, "over_the_bulk's": 0.816, "over_the_bare_film's": 0.699, "quanta_with_the_chemical_potential_shifted_by_eV": {"-0.2": 6.74, "-0.1": 5.64, "+0.1": 5.73, "+0.2": 5.69}, "conductivity_over_the_bulk's_if_all_states_had_one_lifetime": 0.651}}, "density_of_states_at_the_chemical_potential_per_eV_and_atom_of_the_conductor": 0.384, "the_bulk's_density_of_states": 0.385}}, "agreement_on_the_conductance_per_area": {"[0001]": {"range_across_methods_as_percent_of_their_mean": 7, "it_is": "below the bulk's in every method"}, "[1-210]": {"range_across_methods_as_percent_of_their_mean": 7, "it_is": "below the bulk's in every method"}}, "inside_the_film": {"about": "In r²SCAN. The shares of the conductance along [0001] weigh each state by its projections on the atoms' spheres, which favour d orbitals.", "layers": 6, "spacings_of_the_top_layers_in_the_bulk_and_here_A": [[0.934, 1.013], [1.868, 1.879], [0.934, 0.979]], "the_cover": {"atoms_per_nm2": 9.7, "height_over_the_conductor's_highest_atom_A": 0.72, "bonds_within_1.25_times_its_shortest_A": {"P": [1.75, 1.75]}, "percent_of_the_conductance": 10.1}, "percent_of_the_conductance_by_layer_from_the_top": [["P", 11.8], ["Mo", 25.0], ["P", 1.3], ["Mo", 14.1], ["P", 2.4], ["Mo", 35.3]]}, "structure_in_r²SCAN": {"repeat_A": [[3.1801, 0.0, 0.0], [0.0, 3.2359, 0.0]], "currents'_directions": {"[0001]": [1.0, 0.0, 0.0], "[1-210]": [0.0, -1.0, 0.0]}, "atoms_A": [["Mo", 3.188, -0.221, 7.679], ["P", 1.598, -1.839, 8.317], ["Mo", 3.188, -1.839, 10.214], ["P", 1.598, -0.221, 11.193], ["Mo", 3.188, -0.221, 13.072], ["P", 1.598, -1.839, 14.085], ["N", 0.008, 1.397, 14.807]]}, "notes_on_the_results": {"doubts": ["In r²SCAN the cover is unstable to its molecules at this coverage."]}, "run_times": ["r²SCAN relaxation of a bulk crystal, in VASP, 2 runs (2 atoms): 23 to 80 s each on 16 vCPUs (AMD EPYC).", "r²SCAN bands of a bulk crystal, in VASP (2 atoms): 307 s on 16 vCPUs (AMD EPYC).", "PBEsol relaxation of a bulk crystal, in VASP, 2 runs (2 atoms): 12 to 25 s each on 16 vCPUs (AMD EPYC).", "PBEsol bands of a bulk crystal, in VASP (2 atoms): 85 s on 16 vCPUs (Intel Xeon).", "RPBE relaxation of a bulk crystal, in VASP, 2 runs (2 atoms): 9 to 28 s each on 16 vCPUs (AMD EPYC).", "RPBE bands of a bulk crystal, in VASP (2 atoms): 112 s on 16 vCPUs (AMD EPYC).", "PBEsol bands with spin–orbit coupling of a bulk crystal, in VASP (2 atoms): 344 s on 16 vCPUs (AMD EPYC).", "PBEsol relaxation of a film, in VASP, 10 runs (6 to 7 atoms): 43 to 1,181 s each on 16 vCPUs (AMD EPYC, Intel Xeon).", "r²SCAN relaxation of a film, in VASP, 3 runs (6 to 7 atoms): 317 to 778 s each on 16 vCPUs (AMD EPYC, Intel Xeon).", "r²SCAN single point of a film, in VASP, 7 runs (6 to 7 atoms): 205 to 553 s each on 16 vCPUs (AMD EPYC, Intel Xeon).", "r²SCAN bands of a film, in VASP, 2 runs (6 to 7 atoms): 464 to 1,815 s each on 16 vCPUs (AMD EPYC, Intel Xeon).", "r²SCAN single point of a bulk crystal, in VASP (2 atoms): 281 s on 16 vCPUs (Intel Xeon).", "PBEsol bands of a film, in VASP, 2 runs (6 to 7 atoms): 247 to 499 s each on 16 vCPUs (AMD EPYC, Intel Xeon).", "PBEsol single point of a bulk crystal, in VASP (2 atoms): 63 s on 16 vCPUs (Intel Xeon).", "RPBE bands of a film, in VASP, 2 runs (6 to 7 atoms): 253 to 593 s each on 16 vCPUs (AMD EPYC).", "RPBE single point of a bulk crystal, in VASP (2 atoms): 49 s on 16 vCPUs (Intel Xeon).", "PBEsol bands with spin–orbit coupling of a film, in VASP, 2 runs (6 to 7 atoms): 923 to 2,802 s each on 16 vCPUs (AMD EPYC, Intel Xeon).", "PBEsol relaxation of a film, in VASP, which ended unfinished (7 atoms): 1,348 s on 16 vCPUs (AMD EPYC).", "r²SCAN relaxation of a molecule, in VASP, 2 runs (2 atoms): 21 to 35 s each on 16 vCPUs (AMD EPYC).", "r²SCAN single point of a molecule, in VASP (2 atoms): 20 s on 16 vCPUs (AMD EPYC).", "PBEsol single point of a film, in VASP (6 atoms): 73 s on 16 vCPUs (Intel Xeon).", "PBEsol relaxation of a molecule, in VASP, 2 runs (2 atoms): 8 to 25 s each on 16 vCPUs (AMD EPYC, Intel Xeon).", "PBEsol single point of a molecule, in VASP (2 atoms): 11 s on 16 vCPUs (AMD EPYC).", "RPBE single point of a film, in VASP (6 atoms): 118 s on 16 vCPUs (AMD EPYC).", "RPBE relaxation of a molecule, in VASP, 2 runs (2 atoms): 7 to 18 s each on 16 vCPUs (AMD EPYC, Intel Xeon).", "RPBE single point of a molecule, in VASP (2 atoms): 19 s on 16 vCPUs (AMD EPYC)."]}